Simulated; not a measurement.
{"formula": "Ba4Au2AsP", "space_group": "P2/m", "property": "infrared spectrum", "method": {"name": "r²SCAN+rVV10, from the harmonic vibrations at Γ and the Born charges, with the response to a field in r²SCAN", "program": "dft", "known_error": "In our tests of r²SCAN on 200 measured infrared and Raman lines of 41 crystals, half of the frequencies were within 1.6% and nine in ten within 7%, soft ones worst, but no intensity was compared with a measurement."}, "notes": ["By symmetry, the optical modes are 4Ag + 2Bg, seen in Raman spectra alone; and 5Au + 10Bu, seen in infrared spectra alone.", "Only a few kinds of bond are examined in naming a mode's motion, so it may also stretch others.", "The lines are at their harmonic, transverse frequencies. Stability away from Γ wasn't calculated. Intensities are areas, averaged over directions and for a mole of the formula as it's written. A relative one has the largest as 100, and is null where symmetry forbids the line. Brackets give the direction of the field that is absorbed. Only the main shares of the kinetic energy are given.", "The values leave out spin–orbit coupling.", "The remaining notes are on the crystal's structure and ground state.", "With spin–orbit coupling a gap in r²SCAN+rVV10 is usually too narrow, so it needn't be nearer the real one than the gap without."], "caution": "Some of these results are doubtful; see the notes after them.", "structure": {"cell": {"a": 7.964, "b": 4.74, "c": 8.211, "beta": 110.1}, "sites": [["Ba", "2m", 0.2737, 0, 0.7541], ["Ba", "2n", 0.2749, 0.5, 0.2619], ["Au", "1a", 0, 0, 0], ["Au", "1f", 0, 0.5, 0.5], ["As", "1e", 0.5, 0.5, 0], ["P", "1g", 0.5, 0, 0.5]], "relaxed_in": "r²SCAN+rVV10", "starting_structure": "a calculated one from the Alexandria database"}, "values": {"infrared_active_lines": 15, "strongest_line_cm-1": 174, "its_intensity_km_per_mol": 615, "total_intensity_km_per_mol": 2656, "highest_polar_longitudinal_frequency_cm-1": 224, "lines": [{"frequency_cm-1": 25, "symmetry": "Bu (⊥ b)", "relative_intensity": 0, "raman_active": false, "kinetic_energy": "Au 49%, Ba 40%"}, {"frequency_cm-1": 34, "symmetry": "Au (∥ b)", "relative_intensity": 0, "raman_active": false, "kinetic_energy": "Au 70%, Ba 25%"}, {"frequency_cm-1": 45, "symmetry": "Bu (⊥ b)", "relative_intensity": 0, "raman_active": false, "kinetic_energy": "Au 93%"}, {"frequency_cm-1": 58, "symmetry": "Bu (⊥ b)", "relative_intensity": 2, "raman_active": false, "kinetic_energy": "Au 63%, Ba 30%"}, {"frequency_cm-1": 58, "symmetry": "Au (∥ b)", "relative_intensity": 2, "raman_active": false, "kinetic_energy": "Au 62%, Ba 32%"}, {"frequency_cm-1": 64, "symmetry": "Bu (⊥ b)", "relative_intensity": 1, "raman_active": false, "kinetic_energy": "Au 50%, Ba 39%"}, {"frequency_cm-1": 65, "symmetry": "Bu (⊥ b)", "relative_intensity": 2, "raman_active": false, "kinetic_energy": "Au 63%, Ba 29%"}, {"frequency_cm-1": 66, "symmetry": "Au (∥ b)", "relative_intensity": 0, "raman_active": false, "kinetic_energy": "Ba 55%, Au 30%"}, {"frequency_cm-1": 72, "symmetry": "Bg", "relative_intensity": null, "raman_active": true, "kinetic_energy": "Ba 100%"}, {"frequency_cm-1": 76, "symmetry": "Ag", "relative_intensity": null, "raman_active": true, "kinetic_energy": "Ba 100%"}, {"frequency_cm-1": 81, "symmetry": "Bg", "relative_intensity": null, "raman_active": true, "kinetic_energy": "Ba 100%"}, {"frequency_cm-1": 81, "symmetry": "Ag", "relative_intensity": null, "raman_active": true, "kinetic_energy": "Ba 100%"}, {"frequency_cm-1": 89, "symmetry": "Bu (⊥ b)", "relative_intensity": 2, "raman_active": false, "kinetic_energy": "Ba 82%"}, {"frequency_cm-1": 114, "symmetry": "Ag", "relative_intensity": null, "raman_active": true, "kinetic_energy": "Ba 100%"}, {"frequency_cm-1": 116, "symmetry": "Ag", "relative_intensity": null, "raman_active": true, "kinetic_energy": "Ba 100%"}, {"frequency_cm-1": 121, "symmetry": "Bu (⊥ b)", "relative_intensity": 19, "raman_active": false, "kinetic_energy": "As 65%, Ba 31%", "motion": "stretches Ba–As"}, {"frequency_cm-1": 127, "symmetry": "Au (∥ b)", "relative_intensity": 53, "raman_active": false, "kinetic_energy": "As 74%, Ba 26%", "motion": "stretches Ba–As"}, {"frequency_cm-1": 134, "symmetry": "Bu (⊥ b)", "relative_intensity": 85, "raman_active": false, "kinetic_energy": "As 73%, Ba 22%", "motion": "stretches Ba–As"}, {"frequency_cm-1": 174, "symmetry": "Au (∥ b)", "relative_intensity": 100, "raman_active": false, "kinetic_energy": "P 91%", "motion": "stretches Ba–P"}, {"frequency_cm-1": 179, "symmetry": "Bu (⊥ b)", "relative_intensity": 100, "raman_active": false, "kinetic_energy": "P 87%", "motion": "stretches Ba–P"}, {"frequency_cm-1": 199, "symmetry": "Bu (⊥ b)", "relative_intensity": 67, "raman_active": false, "kinetic_energy": "P 89%", "motion": "stretches Ba–P"}]}, "ground_state": {"method": "r²SCAN+rVV10", "program": "dft", "energy_above_hull_meV_per_atom": 90, "magnetic_order": "none"}, "notes_on_the_results": {"notes": ["The second strongest line, at 179 cm⁻¹, is 100% as strong as the strongest, so a small error could make them change places.", "The Born charges, as means over directions and each element's atoms, are 2.45 for Ba, −0.93 for Au, −3.97 for As and −3.98 for P.", "The remaining notes are on the crystal's structure and ground state.", "At its size, the gap in r²SCAN+rVV10 is typically 20 to 40% too narrow, by our tests, and can be under half the real one."]}, "run_times": {"this_property": ["r²SCAN+rVV10 finite-difference Γ-point phonons with their ground state (8 atoms, 140 k-points): 3.2 min on 16 vCPUs (Intel Xeon).", "r²SCAN DFPT permittivity and Born charges with their ground state (8 atoms, 140 k-points, further k-points of its own for the field's response): 53 s on 16 vCPUs (AMD EPYC).", "Together these used 65 vCPU-minutes."]}}